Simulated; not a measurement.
{"formula": "LaPdCuIn", "space_group": "R3m", "property": "plasma frequency and Fermi velocity", "method": {"name": "r²SCAN", "program": "The DFT code and BoltzTraP2 26.3.1", "known_error": "In our tests on 28 metals, its plasma frequencies missed the measured ones by 13% in the median and were mostly too high, most of all in the magnets Fe and FeSn, at 1.7 and 2.6 times the measured."}, "notes": ["BoltzTraP2 interpolated the bands from 288 irreducible k-points. The sums over the Fermi surface are at 300 K, without spin–orbit coupling. The plasma frequency is Drude's, unscreened. All electrons are taken to have one mean free path λ, which isn't calculated. Correlations that make electrons heavier are left out."], "structure": {"cell": {"a": 4.617, "c": 14.227}, "sites": [["La", "3a", 0, 0, 0], ["Pd", "3a", 0, 0, 0.2097], ["Cu", "3a", 0, 0, 0.7952], ["In", "3a", 0, 0, 0.4936]], "relaxed_in": "r²SCAN", "starting_structure": "a calculated one from the Alexandria database"}, "values": {"plasma_frequency_eV": 4.79, "rms_fermi_velocity_1e5_m_per_s": 4.84, "resistivity_times_mean_free_path_1e-16_ohm_m2": 12.4, "lowest_plasma_frequency_eV": 2.95, "highest_plasma_frequency_eV": 5.49, "resistivity_times_mean_free_path_along_best_axis_1e-16_ohm_m2": 10.3, "resistivity_times_mean_free_path_along_worst_axis_1e-16_ohm_m2": 21.5}, "ground_state": {"method": "r²SCAN", "program": "dft", "energy_above_hull_meV_per_atom": 112, "magnetic_order": "none"}, "notes_on_the_results": {"notes": ["The plasma frequency is 5.49 eV in the ab plane and 2.95 along c, with a root mean square of 4.79. On their own k-mesh, these sums have 0.82 states per eV and atom at the Fermi level.", "The resistivity times λ is 10.3 × 10⁻¹⁶ Ω m² in the ab plane and 21.5 along c, with a harmonic mean of 12.4."]}, "run_times": {"this_property": ["r²SCAN single point with band energies, 3 runs (4 atoms, 675 k-points): from 20 s (bands at 94 k-points) to 37 s (bands at 320 k-points) on 4 vCPUs (Intel Xeon), summing to 90 s.", "BoltzTraP2, band interpolation and Boltzmann transport, 2 runs (4 atoms): 7 s (3 bands, 94 irreducible k-points) and 8 s (4 bands, 288 irreducible k-points) on 4 vCPUs (Intel Xeon).", "Together these used 7.0 vCPU-minutes."]}}